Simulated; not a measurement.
{"formula": "Ba5Al", "space_group": "P4/mmm", "property": "magnetic ground state among collinear orders", "method": {"name": "r²SCAN", "program": "dft", "known_error": "On metals with no moment on V to Ni or in an f shell in our tests, it told rightly whether a magnet has a net moment or is an antiferromagnet in 4 of 7, gave moments to 7 of 18 that have no magnetic order, and made weak magnets' moments several times too large. Its competing phases and elements may have used any of our builds. Put on one zero, their energies agreed within 0.13 meV per atom in nine of ten, but about one magnetic run in fifty ended in another state."}, "notes": ["The moments are spins alone, and a site's is that within a sphere whose radius is about 0.4 of its atom's shortest bond.", "A label such as Ba2 counts that element's sites, in the structure's order."], "caution": "Some of these results are doubtful; see the notes after them.", "structure": {"cell": {"a": 4.232, "c": 18.908}, "sites": [["Ba", "1a", 0, 0, 0], ["Ba", "2g", 0, 0, 0.3964], ["Ba", "2h", 0.5, 0.5, 0.195], ["Al", "1d", 0.5, 0.5, 0.5]], "relaxed_in": "r²SCAN", "starting_structure": "a calculated one from the Alexandria database"}, "values": {"magnetic_order": "antiferromagnetic", "kind_of_order_is_decided_in_this_method": true, "net_moment_μB_per_formula_unit": 0.0, "site_moments_μB": {"Ba2": [0.05, -0.05], "Ba3": [0.05, -0.05], "Al": [0.22, -0.22]}}, "ground_state": {"method": "r²SCAN", "program": "dft", "energy_above_hull_meV_per_atom": 28}, "notes_on_the_results": {"notes": ["By their coarse meshes of k-points, the list's energies can be several meV off.", "Spins are parallel out to 17.95 Å, and opposed in all of the Al–Al pairs at 18.91 Å and in none at 18.92 Å. The spins form alternating (001) layers, 18.9 Å apart. DFT often gives a metal weak moments that the real one lacks, so this one's may not be real.", "This is the lowest state found from 11 collinear starts. The list's distances and energies, per Al, are from rougher runs with fewer k-points, on the structure relaxed from parallel spins. With the two compared states relaxed and with the full k-points, this state lies 70 meV per Al below the state whose large Al spins are parallel."]}}